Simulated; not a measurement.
{"formula": "NaLuO2", "space_group": "R-3m", "property": "electric field gradients and quadrupole couplings", "method": {"name": "r²SCAN", "program": "dft", "known_error": "In our tests on 74 crystals, 83 quadrupole couplings of various elements lay typically 10% from the measured ones, and within 25% four times in five, though small ones can be far off."}, "notes": ["The gradients are for atoms at rest. Vzz is the tensor's principal value of largest size. A coupling is the size of eQVzz/h, for the isotope's tabulated quadrupole moment Q (Stone, IAEA, INDC(NDS)-0833, 2021).", "Spin–orbit coupling is left out, which can move the gradients at and beside Lu. In our tests it moved some heavy elements' by next to nothing, and Bi's in Bi₂Se₃ by over half.", "The remaining notes are on the crystal's structure and ground state.", "The gap in r²SCAN is typically 20 to 30% too narrow, by our tests."], "values": {"sites": {"Na": {"Vzz_1e21_V_per_m2": -0.38, "asymmetry": 0.0, "Vzz_axis": "along c", "isotope": "23Na", "quadrupole_coupling_size_MHz": 0.946, "highest_NQR_line_MHz": 0.473}, "Lu": {"Vzz_1e21_V_per_m2": 14.2, "asymmetry": 0.0, "isotope": "175Lu", "quadrupole_coupling_size_MHz": 1201, "highest_NQR_line_MHz": 257}, "O": {"Vzz_1e21_V_per_m2": 0.091, "asymmetry": 0.0, "isotope": "17O", "quadrupole_coupling_size_MHz": 0.057, "highest_NQR_line_MHz": 0.017}}}, "structure": {"cell": {"a": 3.317, "c": 16.441}, "sites": [["Na", "3a", 0, 0, 0], ["Lu", "3b", 0, 0, 0.5], ["O", "6c", 0, 0, 0.2371]], "relaxed_in": "r²SCAN", "starting_structure": "a calculated one from the Materials Project"}, "ground_state": {"method": "r²SCAN", "program": "dft", "energy_above_hull_meV_per_atom": 0, "magnetic_order": "none"}, "run_times": {"this_property": ["r²SCAN single point with electric field gradients (4 atoms, 864 k-points): 11 s on 4 vCPUs (Intel Xeon)."]}}